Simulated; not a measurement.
{"formula": "Ca3Ni6SiB2", "space_group": "R-3m", "property": "Bader charges", "method": {"name": "r²SCAN, with Bader's analysis of the density", "program": "our DFT code", "known_error": "In our tests on over 100 crystals, our DFT code's and VASP's mean charges of an element differed by 0.01 e in the median, and by about 0.3 e at most, in perchlorates, where our DFT code's match a calculation with all the electrons."}, "notes": ["Sites are numbered by element in the order of the structure's list, and are given only where an element's atoms differ by 0.05 e or more.", "A Bader charge is not an oxidation state: in a salt it's usually smaller, and in an alloy it also counts how the atoms share the space.", "Our own script averages the atoms' charges, and gives any maximum of the density on a bond between two like atoms of a non-metal or metalloid to those atoms.", "Electrons between the atoms, as in an electride, count as an atom's unless the density has a maximum there."], "values": {"mean_charges_e": {"Ca": 1.29, "Ni": -0.41, "Si": -0.77, "B": -0.33}, "charges_of_unlike_sites_e": {"Ca1": 1.33, "Ca2": 1.28}, "mean_basin_volumes_Å3": {"Ca": 12.3, "Ni": 14.5, "Si": 19.9, "B": 8.3}}, "structure": {"cell": {"a": 5.191, "c": 20.586}, "sites": [["Ca", "3a", 0, 0, 0], ["Ca", "6c", 0, 0, 0.1447], ["Ni", "18h", 0.1625, 0.8375, 0.3988], ["Si", "3b", 0, 0, 0.5], ["B", "6c", 0, 0, 0.3293]], "relaxed_in": "r²SCAN", "starting_structure": "a calculated one, made by putting other elements into a structure from the Materials Project or the Crystallography Open Database and relaxing it with the learned potential PET-OMat"}, "ground_state": {"method": "r²SCAN", "program": "our DFT code", "energy_above_hull_meV_per_atom": 2, "magnetic_order": "none"}, "run_times": {"this_property": ["Our DFT code, r²SCAN single point with Bader charges (12 atoms, 675 k-points): 56 s on 4 vCPUs (AMD EPYC)."]}}